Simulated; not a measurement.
{"formula": "Y2Ru3Ir", "space_group": "R-3m", "property": "Mössbauer parameters", "of": {"nucleus": "99Ru"}, "method": {"name": "r²SCAN", "program": "dft", "known_error": "In our tests its isomer shifts missed 11 measured ones by 0.06 mm/s on average, of a range of 1.9."}, "notes": ["The parameters are for atoms at rest. Velocities are for the γ ray of 89.4 keV. The coupling is eQVzz, for the excited level's tabulated quadrupole moment Q of +231 mb (Stone, IAEA, INDC(NDS)-0833, 2021).", "The hyperfine field rests on the calculated magnetic order, leaves out its orbital and dipolar parts, which can be as large, and isn't given as a value. In our tests on two oxides, with parallel spins, it was 0.9 and 2.9 times the measured one.", "The isomer shift is against Ru metal, from the density at the nucleus by a straight line that is fitted to the measured shifts of 11 sites. Four of those are complex ions, which we calculated in salts of our own choice. We haven't compared this nucleus's calculated couplings with measured ones.", "Spin–orbit coupling is left out, which can move the gradients at and beside Ir. In our tests it moved some heavy elements' by next to nothing, and Bi's in Bi₂Se₃ by over half.", "The gradients are those of the magnetic state, whose order, uneven filling of the orbitals or slight distortion can give a site a gradient or an asymmetry that the structure's symmetry forbids."], "caution": "The crystal's structure or ground state is in some doubt; see the notes after the results.", "structure": {"cell": {"a": 5.242, "c": 13.384}, "sites": [["Y", "6c", 0, 0, 0.3768], ["Ru", "9d", 0.5, 0, 0.5], ["Ir", "3a", 0, 0, 0]], "relaxed_in": "r²SCAN", "starting_structure": "a calculated one from the Alexandria database"}, "values": {"sites": {"Ru": {"isomer_shift_mm_per_s": 0.13, "quadrupole_coupling_mm_per_s": -0.32, "Vzz_1e21_V_per_m2": -4.08, "asymmetry": 0.28, "Vzz_axis": "towards a neighbouring Ir", "contact_hyperfine_field_T": null}}}, "ground_state": {"method": "r²SCAN", "program": "dft", "energy_above_hull_meV_per_atom": 22, "magnetic_order": "antiferromagnetic", "kind_of_order_is_decided_in_this_method": false}, "notes_on_the_results": {"notes": ["At Ru the calculation gives a contact hyperfine field of size 5.4 T.", "By Löwdin's projections, Ru's d orbitals hold 7.31 electrons, and dxy + dx²−y² − (dxz + dyz)/2 − dz² is +0.17, with z along the axis of Vzz. These counts move charge from anions to cations, so they compare only between sites with like neighbours, and to about 0.03 electron. A positive imbalance makes Vzz more positive, but uneven p orbitals, which aren't counted, often outweigh it.", "The remaining notes are on the crystal's structure and ground state.", "The crystal lies 22 meV per atom above another structure of this formula, one built by analogy with a form of Y₂IrAl₃, in space group P6_3/mmc.", "The magnetic order is undecided, since the lowest states are too close to rank with confidence. Only some starts reach its moments, and DFT often gives such a metal moments that the real one lacks, so this one's may not be real."]}, "run_times": {"this_property": ["r²SCAN single point with electric field gradients, 2 runs (12 atoms, spin-polarised): 28 s (500 k-points) and 47 s (864 k-points) on 16 vCPUs.", "r²SCAN single point (12 atoms, 512 k-points, spin-polarised): 19 s on 16 vCPUs (AMD EPYC).", "Together these used 25 vCPU-minutes."]}}